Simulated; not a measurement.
{"formula": "CaAgBi", "space_group": "P6_3mc", "property": "shifts of the vibrations at Γ with pressure", "method": {"name": "harmonic modes at Γ, from force constants by displacements in r²SCAN+rVV10, in cells with 1% less and more volume, with the shape and atoms relaxed", "program": "The DFT code, with our own scripts for the modes and their slopes", "known_error": "In our tests on 14 insulators without moments, half of 62 measured slopes, all under 10 cm⁻¹ per GPa, were met within 0.4, and nine in ten within 1.1."}, "notes": ["A Grüneisen parameter is −d ln ν/d ln V, and a slope is that times the frequency over the bulk modulus, both at zero pressure and 0 K.", "In our tests, two codes' Grüneisen parameters differed by up to 0.15 for lines above 170 cm⁻¹, and mostly by up to 0.4 for those from 90 to 150, and none under 90 was compared. For a line near 90 cm⁻¹ that pressure softens fast, they were −5.9 and −4.4.", "Polar modes are taken at their transverse frequencies.", "In our tests on 20 non-magnetic metals in r²SCAN, 1.5 times the k-points along each axis changed the highest line's Grüneisen parameter by 3% or less in 18, and by 10 and 14% in the other two.", "The k-points can move a metal's low modes far: in our tests a denser mesh raised one by half in one metal, and made a large imaginary one real in another.", "The vibrations are calculated without spin–orbit coupling, which can shift them with such heavy atoms."], "caution": "The crystal's structure or ground state is in some doubt; see the notes after the results.", "structure": {"cell": {"a": 4.826, "c": 7.761}, "sites": [["Ca", "2a", 0, 0, 0], ["Ag", "2b", "1/3", "2/3", 0.1828], ["Bi", "2b", "1/3", "2/3", 0.7842]], "relaxed_in": "r²SCAN+rVV10", "starting_structure": "a calculated one from the Materials Project"}, "values": {"highest_mode_slope_cm-1_per_GPa": 5.2, "highest_mode_gruneisen_parameter": 1.29, "least_gruneisen_parameter_of_modes_from_50_cm-1": 1.29, "modes": [{"frequency_cm-1": 58, "symmetry": "E2", "allowed_in": "Raman", "gruneisen_parameter": 1.4, "slope_cm-1_per_GPa": 1.6, "kinetic_energy_and_motion": "Bi 59%, Ag 41%"}, {"frequency_cm-1": 71, "symmetry": "B1", "allowed_in": "neither Raman nor infrared", "gruneisen_parameter": 1.7, "slope_cm-1_per_GPa": 2.3, "kinetic_energy_and_motion": "Ag 90%"}, {"frequency_cm-1": 79, "symmetry": "A1", "allowed_in": "Raman and infrared", "gruneisen_parameter": 2.5, "slope_cm-1_per_GPa": 3.9, "kinetic_energy_and_motion": "Ag 69%, Bi 30%; stretches Ag–Bi"}, {"frequency_cm-1": 87, "symmetry": "B1", "allowed_in": "neither Raman nor infrared", "gruneisen_parameter": 2.0, "slope_cm-1_per_GPa": 3.4, "kinetic_energy_and_motion": "Bi 90%; stretches Ag–Bi"}, {"frequency_cm-1": 105, "symmetry": "E2", "allowed_in": "Raman", "gruneisen_parameter": 2.4, "slope_cm-1_per_GPa": 4.8, "kinetic_energy_and_motion": "Ag 42%, Bi 32%, Ca 26%; stretches Ag–Bi"}, {"frequency_cm-1": 120, "symmetry": "E1", "allowed_in": "Raman and infrared", "gruneisen_parameter": 2.1, "slope_cm-1_per_GPa": 4.9, "kinetic_energy_and_motion": "Ag 66%, Bi 34%; stretches Ag–Bi"}, {"frequency_cm-1": 132, "symmetry": "A1", "allowed_in": "Raman and infrared", "gruneisen_parameter": 1.9, "slope_cm-1_per_GPa": 4.8, "kinetic_energy_and_motion": "Ca 88%"}, {"frequency_cm-1": 157, "symmetry": "E1", "allowed_in": "Raman and infrared", "gruneisen_parameter": 1.9, "slope_cm-1_per_GPa": 5.7, "kinetic_energy_and_motion": "Ca 89%"}, {"frequency_cm-1": 157, "symmetry": "E2", "allowed_in": "Raman", "gruneisen_parameter": 1.9, "slope_cm-1_per_GPa": 5.7, "kinetic_energy_and_motion": "Ca 73%, Ag 18%"}, {"frequency_cm-1": 209, "symmetry": "B1", "allowed_in": "neither Raman nor infrared", "gruneisen_parameter": 1.29, "slope_cm-1_per_GPa": 5.2, "kinetic_energy_and_motion": "Ca 100%"}], "bulk_modulus_GPa": 52, "percent_change_of_axes_for_1_percent_of_volume": {"a": 0.26, "c": 0.48}}, "ground_state": {"method": "r²SCAN+rVV10", "program": "dft", "energy_above_hull_meV_per_atom": 0, "magnetic_order": "none"}, "notes_on_the_results": {"notes": ["A separate calculation of its harmonic spectrum, by frozen waves, found no imaginary mode at its own wavevectors.", "The remaining notes are on the crystal's structure and ground state.", "In r²SCAN+rVV10, a gap as narrow as this crystal's is often half the real one, or less.", "Spin–orbit coupling takes the ground state's density of states at the Fermi level from 0.00 to 0.04 per eV per atom."]}, "run_times": {"this_property": ["r²SCAN+rVV10 relaxation in a fixed cell, 5 runs (6 atoms, 320 k-points): from 12 s (1 step) to 18 s (2 steps) on 4 vCPUs (AMD EPYC), summing to 79 s.", "r²SCAN+rVV10 finite-difference Γ-point phonons with their ground state, 3 runs (6 atoms, 700 k-points): 2.0 to 2.2 min each on 16 vCPUs (AMD EPYC), summing to 6.2 min.", "Together these used 1.7 vCPU-hours."]}}